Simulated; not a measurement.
{"material": "SrZr₀.₂₅Ge₀.₇₅O₃/CaGeO₃ on YGaO₃(001)", "family": "junctions of perovskite oxides", "design": {"substrate": "YGaO3", "face": "001", "first": "SrZr0.25Ge0.75O3", "second": "CaGeO3"}, "junction": "SrZr₀.₂₅Ge₀.₇₅O₃/CaGeO₃ on YGaO₃(001)", "structure": "perovskite", "substrate": "YGaO₃", "face": "(001)", "method": {"program": "dft", "version": "0.2.0 for most permittivities and relaxations of superlattices", "settings": "PAW at 520 eV. Each layer is relaxed in r²SCAN as a strained bulk crystal. Its band edges are those of a dielectric-dependent hybrid, which is PBE0 with its share of exact exchange set once to the inverse of the layer's electronic permittivity in r²SCAN. r²SCAN adds the shifts from a finer k-mesh and from spin–orbit coupling. The potentials at the atoms of an r²SCAN superlattice line up the two layers, whose middles are held while the interfaces relax, and the barriers are the mean of its two interfaces'."}, "check_against_measurements": {"summary": "The barrier for holes was compared with five measured junctions (Schafranek et al., 2011; Treske et al., 2015; Baniecki et al., 2017; Kim et al., 2019; Hoffmann et al., 2026), which are too few for a verdict. Two of the five are photoemission values that their authors think 0.3 and 0.4 eV too small, and two more junctions were left out since laboratories disagree. Its mean error was 0.58 eV in a value, more than the measured values' mean size of 0.34 eV, and 0.43 eV in a change between two junctions, which beats predicting no change (0.73 eV) only through one of the five. Two barriers calculated as 1.1 eV were measured as 0.16 and 0.30 eV, and one calculated as −0.54 eV as 0.15 eV. HSE06, which hadn't been chosen beforehand, did better on the same five, with 0.37 eV in a value and 0.16 eV in a change. The barrier for electrons did worse than predicting no change, with a mean error of 1.2 eV on six junctions, whose values were derived from valence offsets and gaps, or from tunnelling fits that their authors call underestimates (Kim et al., 2017 and 2019; Cho et al., 2021). Alloys and the gaps are unchecked.", "properties": {"barrier for holes": {"bar": "missed, with too few cases, an error in a change of 0.43 eV, against a bar of 0.35 and 0.73 for predicting no change, and an error in a value of 0.58 eV, against a bar of 0.17", "least_change_taken_as_resolved": "0.75 eV"}}, "failed": {"barrier for electrons": "an error in a change of 0.83 eV, against a bar of 0.13 and 0.27 for predicting no change"}}, "warnings": "An alloy is one small ordered cell, the interfaces are undoped, and the atoms don't vibrate. Whether a layer could be grown, or would relax its strain, separate or take another structure, is untested. Each bulk layer keeps a centre of inversion, so a ferroelectric is calculated unpolarised. The superlattice's free planes can polarise. In five junctions with a titanate, barring their moves in the plane changed the r²SCAN line-up by up to 0.05 eV. Relaxed in the DFT code's r²SCAN, eleven alloys' lattice constants lay from 0.1% below to 0.8% above the interpolated ones, so an alloy's strains can be out by that much. Two B cations in equal amounts are in rock-salt order, whose gap may be far from a random alloy's. The layers share an AO plane at one interface and a BO₂ plane at the other, and the barriers are the mean of the two. Those planes leave no charge even where the cations' valences differ, so any electron gas is left out.", "definitions": "The barrier for electrons is the second layer's conduction edge less the first's, and that for holes is the first's valence edge less the second's. Of the four methods, the last is the result, and the only one that the check against measurements speaks of. The substrate only sets the lattice in the plane. Strain is positive under tension, against a lattice that in an alloy is interpolated linearly between calculated ones.", "barriers_from_the_first_layer_into_the_second_eV": {"r²SCAN": {"electrons": -0.703, "holes": 0.059}, "HSE06": {"electrons": -0.804, "holes": 0.049}, "dielectric-dependent hybrid": {"electrons": -0.828, "holes": 0.034}, "that hybrid with spin–orbit coupling": {"electrons": -0.829, "holes": 0.035}}, "calculated_alignment": "between straddling and staggered, as one barrier is under 0.1 eV", "layers": [{"material": "SrZr₀.₂₅Ge₀.₇₅O₃", "is_an_ordered_model_of_an_alloy": true, "strains_along_the_cell_vectors_in_the_plane_percent": [-2.06, -2.06], "principal_strains_in_the_plane_percent": [-2.06, -2.06], "strain_along_the_growth_percent": 2.35, "mean_bonds_A": {"Zr–O": 2.051, "Ge–O": 1.901}, "mean_B_O_B_angles_degrees": {"in the plane": 168.0, "across the plane": 180.0}, "electronic_permittivity_r2scan": 4.11, "share_of_exact_exchange": 0.243, "orbitals_of_the_edges_r2scan": {"valence": {"O 2p": 0.998}, "conduction": {"O 2s": 0.189, "O 2p": 0.223, "Zr 5s": 0.032, "Zr 4d": 0.015, "Ge 4s": 0.523, "Sr 5s": 0.012}}, "gap_eV": {"r²SCAN": 3.284, "HSE06": 4.377, "dielectric-dependent hybrid": 5.046, "that hybrid with spin–orbit coupling": 5.046}, "structure_before_relaxing_A": {"symbols": ["O", "O", "O", "O", "O", "O", "O", "O", "O", "O", "O", "O", "Zr", "Ge", "Ge", "Ge", "Sr", "Sr", "Sr", "Sr"], "cell": [[5.374, 0.0, 0.0], [0.0, 5.374, 0.0], [0.0, 0.0, 7.856482]], "positions": [[1.20915, 1.47785, -0.196432], [3.89615, 1.20915, 0.196432], [1.47785, 4.16485, -0.196432], [4.16485, 3.89615, 0.196432], [0.268673, 0.0, 1.964121], [2.418327, 2.687, 1.964121], [1.20915, 1.47785, 4.124673], [3.89615, 1.20915, 3.731809], [1.47785, 4.16485, 4.124673], [4.16485, 3.89615, 3.731809], [-0.268673, 0.0, 5.892362], [2.955673, 2.687, 5.892362], [0.0, 0.0, 0.0], [2.687, 2.687, 0.0], [0.0, 0.0, 3.928241], [2.687, 2.687, 3.928241], [2.687, 0.0, 1.964121], [0.0, 2.687, 1.964121], [2.687, 0.0, 5.892362], [0.0, 2.687, 5.892362]]}, "structure_after_relaxing_A": {"symbols": ["O", "O", "O", "O", "O", "O", "O", "O", "O", "O", "O", "O", "Zr", "Ge", "Ge", "Ge", "Sr", "Sr", "Sr", "Sr"], "cell": [[5.374, 0.0, 0.0], [0.0, 5.374, 0.0], [-7.9e-05, -1.9e-05, 7.941349]], "positions": [[1.18493, 1.647051, 7.941345], [3.726932, 1.185009, 0.000196], [1.646989, 4.188971, 7.941153], [4.188992, 3.726929, 4e-06], [8.5e-05, -0.000177, 2.094544], [2.686793, 2.687127, 2.052514], [1.395301, 1.290625, 3.970626], [4.083314, 1.395315, 3.970521], [1.290607, 3.978666, 3.970828], [3.97862, 4.083356, 3.970723], [5.373836, 0.000157, 5.846805], [2.687128, 2.686854, 5.888835], [-0.0, -0.0, 0.0], [2.687, 2.687, 0.0], [-3.9e-05, -1e-05, 3.970675], [2.686961, 2.68699, 3.970675], [2.686996, -4e-06, 2.091217], [-0.000142, 2.686958, 2.091214], [2.686925, -1.6e-05, 5.850132], [6.3e-05, 2.687023, 5.850135]]}}, {"material": "CaGeO₃", "is_an_ordered_model_of_an_alloy": false, "strains_along_the_cell_vectors_in_the_plane_percent": [1.95, 1.95], "principal_strains_in_the_plane_percent": [1.95, 1.95], "strain_along_the_growth_percent": -1.49, "mean_bonds_A": {"Ge–O": 1.916}, "mean_B_O_B_angles_degrees": {"in the plane": 158.3, "across the plane": 155.8}, "electronic_permittivity_r2scan": 4.16, "share_of_exact_exchange": 0.24, "orbitals_of_the_edges_r2scan": {"valence": {"O 2p": 0.994}, "conduction": {"O 2s": 0.187, "O 2p": 0.328, "Ge 4s": 0.459, "Ca 4s": 0.022}}, "gap_eV": {"r²SCAN": 2.64, "HSE06": 3.621, "dielectric-dependent hybrid": 4.251, "that hybrid with spin–orbit coupling": 4.252}, "structure_before_relaxing_A": {"symbols": ["O", "O", "O", "O", "O", "O", "O", "O", "O", "O", "O", "O", "Ge", "Ge", "Ge", "Ge", "Ca", "Ca", "Ca", "Ca"], "cell": [[5.374, 0.0, 0.0], [0.0, 5.374, 0.0], [0.0, 0.0, 7.367949]], "positions": [[1.20915, 1.47785, -0.184207], [3.89615, 1.20915, 0.184207], [1.47785, 4.16485, -0.184207], [4.16485, 3.89615, 0.184207], [0.268688, 0.0, 1.841987], [2.418312, 2.687, 1.841987], [1.20915, 1.47785, 3.868181], [3.89615, 1.20915, 3.499768], [1.47785, 4.16485, 3.868181], [4.16485, 3.89615, 3.499768], [-0.268688, 0.0, 5.525962], [2.955688, 2.687, 5.525962], [0.0, 0.0, 0.0], [2.687, 2.687, 0.0], [0.0, 0.0, 3.683974], [2.687, 2.687, 3.683974], [2.687, 0.0, 1.841987], [0.0, 2.687, 1.841987], [2.687, 0.0, 5.525962], [0.0, 2.687, 5.525962]]}, "structure_after_relaxing_A": {"symbols": ["O", "O", "O", "O", "O", "O", "O", "O", "O", "O", "O", "O", "Ge", "Ge", "Ge", "Ge", "Ca", "Ca", "Ca", "Ca"], "cell": [[5.374, 0.0, 0.0], [0.0, 5.374, 0.0], [0.0, 0.0, 7.343101]], "positions": [[1.168722, 1.510963, 7.071175], [3.855722, 1.176037, 0.271926], [1.518278, 4.197963, 7.071175], [4.205278, 3.863037, 0.271926], [0.38586, 0.077171, 1.835775], [2.30114, 2.764171, 1.835775], [1.168722, 1.510963, 3.943476], [3.855722, 1.176037, 3.399624], [1.518278, 4.197963, 3.943476], [4.205278, 3.863037, 3.399624], [4.98814, -0.077171, 5.507325], [3.07286, 2.609829, 5.507325], [0.0, 0.0, 0.0], [2.687, 2.687, 0.0], [0.0, 0.0, 3.67155], [2.687, 2.687, 3.67155], [2.720021, -0.185801, 1.835775], [-0.033021, 2.501199, 1.835775], [2.653979, 0.185801, 5.507325], [0.033021, 2.872801, 5.507325]]}}], "superlattice": {"thicknesses_A": {"CaGeO₃": 20.2, "SrZr₀.₂₅Ge₀.₇₅O₃": 25.8}, "atoms_held": [1, 3, 6, 8, 11, 14, 17, 20, 23, 26, 29, 31, 34, 36, 39, 42, 45, 48, 51, 53, 56, 59, 63, 66, 70, 73, 76, 79, 82, 85, 89, 92, 95, 98, 102, 105, 108, 111, 115, 118], "structure_before_relaxing_A": {"symbols": ["O", "O", "O", "O", "O", "O", "O", "O", "O", "O", "O", "O", "O", "O", "O", "O", "O", "O", "O", "O", "O", "O", "O", "O", "O", "O", "O", "O", "O", "O", "O", "O", "O", "Ge", "Ge", "Ge", "Ge", "Ge", "Ge", "Ge", "Ge", "Ge", "Ge", "Ge", "Ca", "Ca", "Ca", "Ca", "Ca", "Ca", "Ca", "Ca", "Ca", "Ca", "Ca", "O", "O", "O", "O", "O", "O", "O", "O", "O", "O", "O", "O", "O", "O", "O", "O", "O", "O", "O", "O", "O", "O", "O", "O", "O", "O", "O", "O", "O", "O", "O", "O", "O", "O", "O", "O", "O", "O", "O", "Zr", "Zr", "Zr", "Ge", "Ge", "Ge", "Ge", "Ge", "Ge", "Ge", "Ge", "Ge", "Ge", "Sr", "Sr", "Sr", "Sr", "Sr", "Sr", "Sr", "Sr", "Sr", "Sr", "Sr", "Sr", "Sr"], "cell": [[5.374, 0.0, 0.0], [0.0, 5.374, 0.0], [-0.000257, -6.2e-05, 46.002912]], "positions": [[1.168465, 1.510901, 45.730986], [1.168722, 1.510963, 7.071175], [1.168722, 1.510963, 14.414276], [3.855722, 1.176037, 7.615027], [3.855722, 1.176037, 14.958128], [1.518021, 4.197901, 45.730986], [1.518278, 4.197963, 7.071175], [1.518278, 4.197963, 14.414276], [4.205278, 3.863037, 7.615027], [4.205278, 3.863037, 14.958128], [0.38586, 0.077171, 1.835775], [0.38586, 0.077171, 9.178876], [0.38586, 0.077171, 16.521977], [2.30114, 2.764171, 1.835775], [2.30114, 2.764171, 9.178876], [2.30114, 2.764171, 16.521977], [1.168722, 1.510963, 3.943476], [1.168722, 1.510963, 11.286577], [1.168722, 1.510963, 18.629678], [3.855722, 1.176037, 3.399624], [3.855722, 1.176037, 10.742725], [3.855722, 1.176037, 18.085826], [1.518278, 4.197963, 3.943476], [1.518278, 4.197963, 11.286577], [1.518278, 4.197963, 18.629678], [4.205278, 3.863037, 3.399624], [4.205278, 3.863037, 10.742725], [4.205278, 3.863037, 18.085826], [4.98814, 5.296829, 5.507325], [4.98814, 5.296829, 12.850426], [3.07286, 2.609829, 5.507325], [3.07286, 2.609829, 12.850426], [3.07286, 2.609829, 20.193527], [-0.0, -0.0, 0.0], [-0.0, -0.0, 7.343101], [-0.0, -0.0, 14.686202], [2.687, 2.687, 7.343101], [2.687, 2.687, 14.686202], [-0.0, -0.0, 3.67155], [-0.0, -0.0, 11.014651], [-0.0, -0.0, 18.357752], [2.687, 2.687, 3.67155], [2.687, 2.687, 11.014651], [2.687, 2.687, 18.357752], [2.720021, 5.188199, 1.835775], [2.720021, 5.188199, 9.178876], [2.720021, 5.188199, 16.521977], [5.340979, 2.501199, 1.835775], [5.340979, 2.501199, 9.178876], [5.340979, 2.501199, 16.521977], [2.653979, 0.185801, 5.507325], [2.653979, 0.185801, 12.850426], [0.033021, 2.872801, 5.507325], [0.033021, 2.872801, 12.850426], [0.033021, 2.872801, 20.193527], [1.184989, 1.647066, 22.178861], [1.18491, 1.647046, 30.12021], [1.184831, 1.647028, 38.061559], [3.726912, 1.185004, 22.179061], [3.726833, 1.184985, 30.12041], [3.726754, 1.184966, 38.061759], [3.726932, 1.185009, 0.000196], [1.647048, 4.188985, 22.178669], [1.646969, 4.188966, 30.120018], [1.64689, 4.188947, 38.061367], [4.188972, 3.726924, 22.178869], [4.188893, 3.726905, 30.120218], [4.188814, 3.726886, 38.061567], [4.188992, 3.726929, 4e-06], [6.5e-05, 5.373818, 24.273409], [-1.4e-05, 5.3738, 32.214758], [-9.3e-05, 5.37378, 40.156107], [2.686773, 2.687122, 24.231379], [2.686694, 2.687103, 32.172728], [2.686615, 2.687084, 40.114077], [1.395281, 1.29062, 26.149491], [1.395202, 1.290601, 34.09084], [1.395123, 1.290582, 42.032189], [4.083294, 1.395311, 26.149386], [4.083215, 1.395292, 34.090735], [4.083136, 1.395273, 42.032084], [1.290587, 3.978662, 26.149693], [1.290508, 3.978642, 34.091042], [1.290429, 3.978624, 42.032391], [3.9786, 4.083351, 26.149588], [3.978521, 4.083332, 34.090937], [3.978442, 4.083313, 42.032286], [-0.000105, 0.000171, 20.084321], [5.373816, 0.000152, 28.02567], [5.373737, 0.000133, 35.967019], [5.373658, 0.000114, 43.908368], [2.687108, 2.68685, 28.0677], [2.687029, 2.68683, 36.009049], [2.68695, 2.686812, 43.950398], [-2e-05, -5e-06, 22.178865], [-9.9e-05, -2.4e-05, 30.120214], [-0.000178, -4.3e-05, 38.061563], [2.68698, 2.686995, 22.178865], [2.686901, 2.686976, 30.120214], [2.686822, 2.686957, 38.061563], [2.687, 2.687, -0.0], [-5.9e-05, -1.5e-05, 26.14954], [-0.000138, -3.4e-05, 34.090889], [-0.000217, -5.3e-05, 42.032238], [2.686941, 2.686986, 26.14954], [2.686862, 2.686967, 34.090889], [2.686783, 2.686948, 42.032238], [2.686976, -9e-06, 24.270082], [2.686897, -2.8e-05, 32.211431], [2.686818, -4.7e-05, 40.15278], [5.373838, 2.686954, 24.270079], [5.373759, 2.686934, 32.211428], [5.37368, 2.686916, 40.152777], [2.686984, -1e-06, 20.087648], [2.686905, -2e-05, 28.028997], [2.686826, -3.9e-05, 35.970346], [2.686747, -5.8e-05, 43.911695], [4.3e-05, 2.687018, 28.029], [-3.6e-05, 2.686999, 35.970349], [-0.000115, 2.68698, 43.911698]]}, "structure_after_relaxing_A": {"symbols": ["O", "O", "O", "O", "O", "O", "O", "O", "O", "O", "O", "O", "O", "O", "O", "O", "O", "O", "O", "O", "O", "O", "O", "O", "O", "O", "O", "O", "O", "O", "O", "O", "O", "Ge", "Ge", "Ge", "Ge", "Ge", "Ge", "Ge", "Ge", "Ge", "Ge", "Ge", "Ca", "Ca", "Ca", "Ca", "Ca", "Ca", "Ca", "Ca", "Ca", "Ca", "Ca", "O", "O", "O", "O", "O", "O", "O", "O", "O", "O", "O", "O", "O", "O", "O", "O", "O", "O", "O", "O", "O", "O", "O", "O", "O", "O", "O", "O", "O", "O", "O", "O", "O", "O", "O", "O", "O", "O", "O", "Zr", "Zr", "Zr", "Ge", "Ge", "Ge", "Ge", "Ge", "Ge", "Ge", "Ge", "Ge", "Ge", "Sr", "Sr", "Sr", "Sr", "Sr", "Sr", "Sr", "Sr", "Sr", "Sr", "Sr", "Sr", "Sr"], "cell": [[5.374, 0.0, 0.0], [0.0, 5.374, 0.0], [-0.000257, -6.2e-05, 46.002912]], "positions": [[1.213834, 1.449852, 45.778733], [1.168722, 1.510963, 7.071175], [1.168832, 1.510839, 14.404134], [3.855722, 1.176037, 7.615027], [3.857844, 1.173654, 14.944842], [1.466203, 4.137564, 45.777816], [1.518278, 4.197963, 7.071175], [1.520986, 4.200324, 14.418212], [4.205278, 3.863037, 7.615027], [4.207499, 3.864792, 14.953583], [0.329211, 0.050224, 1.796995], [0.38586, 0.077171, 9.178876], [0.372679, 0.087562, 16.499949], [2.35695, 2.73764, 1.793001], [2.30114, 2.764171, 9.178876], [2.321267, 2.735862, 16.503983], [1.15759, 1.516743, 3.895279], [1.168722, 1.510963, 11.286577], [1.17551, 1.499651, 18.589052], [3.844085, 1.158007, 3.376755], [3.855722, 1.176037, 10.742725], [3.880836, 1.200015, 18.104333], [1.528349, 4.203201, 3.895479], [1.518278, 4.197963, 11.286577], [1.449306, 4.134153, 18.527064], [4.21558, 3.845409, 3.376339], [4.205278, 3.863037, 10.742725], [4.161503, 3.890362, 18.097637], [4.99594, 5.296445, 5.493281], [4.98814, 5.296829, 12.850426], [3.064564, 2.609412, 5.492921], [3.07286, 2.609829, 12.850426], [2.983826, 2.70305, 20.210649], [0.022602, -0.029114, -0.062487], [0.0, 0.0, 7.343101], [-0.003018, 0.006928, 14.672678], [2.687, 2.687, 7.343101], [2.690785, 2.685196, 14.680357], [-0.009349, -0.000734, 3.643011], [0.0, -0.0, 11.014651], [0.001114, -0.012327, 18.315438], [2.696773, 2.685907, 3.640917], [2.687, 2.687, 11.014651], [2.669653, 2.676205, 18.354543], [2.705482, 5.2082, 1.769844], [2.720021, 5.188199, 9.178876], [2.713033, 5.19422, 16.500939], [5.359076, 2.523062, 1.769922], [5.340979, 2.501199, 9.178876], [5.350032, 2.524885, 16.523437], [2.649529, 0.183186, 5.486498], [2.653979, 0.185801, 12.850426], [0.03711, 2.870012, 5.48674], [0.033021, 2.872801, 12.850426], [-0.011545, 2.807469, 20.164205], [1.18152, 1.676114, 22.027762], [1.18491, 1.647046, 30.12021], [1.178412, 1.653676, 38.063264], [3.720512, 1.191719, 22.334595], [3.726833, 1.184985, 30.12041], [3.722368, 1.186507, 38.094739], [3.90215, 1.200382, 0.120068], [1.645659, 4.198527, 22.167583], [1.646969, 4.188966, 30.120018], [1.649493, 4.193822, 38.06401], [4.20672, 3.732383, 22.306673], [4.188893, 3.726905, 30.120218], [4.18571, 3.726717, 38.096052], [4.156779, 3.889945, 0.119842], [0.068824, 5.396427, 24.304614], [-1.4e-05, 5.3738, 32.214758], [0.045368, 5.373892, 40.196886], [2.594296, 2.681124, 24.256493], [2.686694, 2.687103, 32.172728], [2.628957, 2.687542, 40.160482], [1.389795, 1.294099, 26.215949], [1.395202, 1.290601, 34.09084], [1.378533, 1.303988, 42.149149], [4.071325, 1.387111, 26.141459], [4.083215, 1.395292, 34.090735], [4.072047, 1.385491, 42.018497], [1.293164, 3.983003, 26.203515], [1.290508, 3.978642, 34.091042], [1.300663, 3.992232, 42.149731], [3.987347, 4.070436, 26.127824], [3.978521, 4.083332, 34.090937], [3.984769, 4.075142, 42.019239], [-0.193775, -0.066598, 20.15955], [5.346654, -0.003798, 28.036462], [5.373737, 0.000133, 35.967019], [5.226313, -0.011369, 44.016829], [2.711442, 2.691963, 28.082011], [2.687029, 2.68683, 36.009049], [2.828549, 2.674508, 44.013614], [-0.010759, 0.022403, 22.215494], [-9.9e-05, -2.4e-05, 30.120214], [0.001756, 0.001531, 38.087721], [2.701048, 2.703478, 22.210466], [2.686901, 2.686976, 30.120214], [2.681377, 2.688644, 38.063218], [2.664194, 2.657749, -0.072233], [0.006353, 0.001117, 26.169577], [-0.000138, -3.4e-05, 34.090889], [-0.011079, 0.002153, 42.10475], [2.675175, 2.682328, 26.16943], [2.686862, 2.686967, 34.090889], [2.693806, 2.689432, 42.064574], [2.691098, -0.017438, 24.314426], [2.686897, -2.8e-05, 32.211431], [2.682943, 0.002774, 40.196706], [5.367794, 2.685762, 24.294454], [5.373759, 2.686934, 32.211428], [5.372988, 2.689658, 40.196972], [2.667449, 0.086811, 20.207137], [2.690005, -0.004472, 28.043609], [2.686826, -3.9e-05, 35.970346], [2.681987, 0.017049, 43.99573], [-0.006132, 2.684774, 28.041241], [-3.6e-05, 2.686999, 35.970349], [0.00248, 2.70371, 43.996373]]}}, "run_times": ["r²SCAN relaxation of a strained layer in the DFT code, 4 runs (20 atoms): 33 to 70 s each on 16 vCPUs (Intel Xeon).", "r²SCAN bands and permittivity of a strained layer in the DFT code, 2 runs (20 atoms): 79 to 141 s each on 16 vCPUs (Intel Xeon).", "r²SCAN, HSE06, dielectric-dependent hybrid and spin–orbit levels of a strained layer in the DFT code, 2 runs (20 atoms): 160 to 238 s each on 16 vCPUs (Intel Xeon).", "r²SCAN relaxation of the superlattice (120 atoms): 117 s on 16 vCPUs (AMD EPYC)."]}